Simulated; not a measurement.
{"formula": "HfTiO4", "space_group": "P-1", "property": "band gap under pressure", "method": {"name": "r²SCAN, from cells of slightly less and more volume with the shape and atoms relaxed, at 0 K", "program": "dft", "known_error": "In our tests of r²SCAN on nine mostly stiff crystals without moments, the gap's dE/d ln V was on average 1.0 eV from the measured one and its dE/dP 7 meV per GPa, though a soft crystal's error per GPa can be many times that."}, "notes": ["The slopes leave out spin–orbit coupling, which can change them.", "The remaining notes are on the crystal's structure and ground state.", "In a wide-gap oxide of Ti, V, Nb, Ta, Mo or W, the gap in r²SCAN is typically 0 to 15% below the measured edge of absorption, by our tests."], "caution": "Some of these results are doubtful; see the notes after them.", "structure": {"cell": {"a": 4.88, "b": 5.021, "c": 5.354, "alpha": 94.65, "beta": 92.22, "gamma": 94.22}, "sites": [["Hf", "2i", 0.0248, 0.2801, 0.2184], ["Ti", "2i", 0.473, 0.2427, 0.6911], ["O", "2i", 0.218, 0.0831, 0.8826], ["O", "2i", 0.2474, 0.5915, 0.0779], ["O", "2i", 0.2557, 0.524, 0.5628], ["O", "2i", 0.291, 0.0434, 0.3849]], "relaxed_in": "r²SCAN", "starting_structure": "an ordered model of a disordered alloy, made by putting other elements into a structure from the Materials Project or the Crystallography Open Database and relaxing it with the learned potential PET-OMat"}, "values": {"gap_slope_with_pressure_meV_per_GPa": null, "gap_slope_with_log_volume_eV": null, "least_direct_gap_slope_with_log_volume_eV": null, "hydrostatic_bulk_modulus_GPa": 161}, "measured": ["Measured on HfTiO4 (columbite-type (alpha-PbO2), disordered cations, Pbcn): bulk modulus 147 GPa (ceramic, 300 K, high-pressure x-ray diffraction)."], "ground_state": {"method": "r²SCAN", "program": "dft", "energy_above_hull_meV_per_atom": 16, "band_gap_eV": 3.64, "band_gap_with_spin_orbit_eV": 3.64, "magnetic_order": "none"}, "notes_on_the_results": {"notes": ["With 2% less and more volume (steps of 0.02 in ln V), and the shape and atoms relaxed, the pressure changes by +3.33 and −3.13 GPa, which is a bulk modulus of 161 GPa. Each 1% of volume changes a by 0.27%, b by 0.31% and c by 0.47%, and the angles too.", "The r²SCAN gap changes by +37 meV when squeezed and by +2 meV when stretched. Those make no single slope. The squeezed side alone gives a dE/d ln V of −1.83 eV and the stretched side 0.10, and neither counts as a result.", "The least direct gap changes by +52 meV when squeezed and by −8 meV when stretched. Those make no single slope. The squeezed side alone gives a dE/d ln V of −2.58 eV and the stretched side −0.42, and neither counts as a result."]}, "run_times": {"this_property": ["r²SCAN relaxation in a fixed cell, 11 runs (12 atoms, 320 k-points): from 8 s (1 step) to 29 s (6 steps) on 16 vCPUs (AMD EPYC), summing to 4.2 min.", "r²SCAN single point with band energies, 3 runs (12 atoms, 80 k-points, bands at 109 k-points): 6 to 7 s each on 16 vCPUs (AMD EPYC), summing to 20 s.", "Together these used 73 vCPU-minutes."]}}